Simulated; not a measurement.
{"formula": "MgSnP2", "space_group": "I-42d", "property": "large polarons", "method": {"name": "r²SCAN, by Fröhlich's model and Feynman's solution of it, from the band masses, the Born charges and the vibrations at Γ", "program": "dft", "known_error": "In our tests on six simple semiconductors and halides, the electrons' coupling lay within 20% of the value that follows from measurements in five (listed by Devreese, arXiv:cond-mat/0004497) and was half of it in CuCl (whose measured phonon we took from memory), and holes, edges of d or f bands and compounds of Pb, Bi or Po weren't tested."}, "notes": ["Spin–orbit coupling is left out. Where an edge is made of the levels of Sn, other than s levels, it can change that carrier's mass severalfold, and the other values change with the mass.", "Masses are in electron masses, at the polar phonons' energy from each band edge, and α is the Fröhlich coupling. The model leaves out short-range forces, which can trap a carrier whatever its α.", "The remaining notes are on the crystal's structure and ground state.", "The gap in r²SCAN is typically 20 to 30% too narrow, by our tests."], "structure": {"cell": {"a": 5.901, "c": 11.494}, "sites": [["Mg", "4a", 0, 0, 0], ["Sn", "4b", 0, 0, 0.5], ["P", "8d", 0.2538, 0.25, 0.125]], "relaxed_in": "r²SCAN", "starting_structure": "a calculated one from the Materials Project"}, "values": {"electron_frohlich_coupling": 0.216, "electron_polaron_binding_meV": 9.5, "electron_polaron_mass_m_e": 0.19, "hole_frohlich_coupling": 0.381, "hole_polaron_binding_meV": 17, "hole_polaron_mass_m_e": 0.61, "mean_longitudinal_polar_phonon_meV": 44}, "ground_state": {"method": "r²SCAN", "program": "dft", "energy_above_hull_meV_per_atom": 0, "magnetic_order": "none"}, "notes_on_the_results": {"notes": ["ε∞ is 8.13 and ε₀ is 10.7, and 1/ε∞ − 1/ε₀, as a mean over directions, is 0.0292. The longitudinal polar modes that screen most lie at about 47 meV.", "Electrons, at Γ: the conductivity mass is 0.18, and α uses ⟨√m⟩² = 0.17. Summed over the polar modes, α is 0.22, and with a mean phonon of 44 meV the length √(ħ/2mω) is 22.3 Å. The polaron is bound by 9.5 meV, and its mass is 0.19.", "Holes, at Γ: the conductivity mass is 0.57, and α uses ⟨√m⟩² = 0.54. Summed over the polar modes, α is 0.38, and with a mean phonon of 44 meV the length √(ħ/2mω) is 12.6 Å. The polaron is bound by 17.0 meV, and its mass is 0.61. By direction and band, the masses run from about 0.16 to 0.92 or more, so one mass stands for them only roughly.", "Each band within 0.12 eV of an edge is calculated out to 0.4 Å⁻¹ from it, and interpolated smoothly between the calculated directions. The conductivity mass is from the carriers' mean squared speed in those bands, by Boltzmann's weights. Their kT is set to two fifths of the phonons' energy, so that a parabolic band's current would be carried at that energy.", "For the coupling and the range of masses, a band is taken as a parabola in each direction, which understates α and the polaron's mass where it flattens further out. Where it doesn't reach the phonons' energy, the parabola is fitted where it comes nearest to that, and is rough. In the coupling, a split-off band counts by its Boltzmann factor at 300 K, or is left out if it's over 0.04 eV away and flat in some direction. A polaron's mass is the conductivity mass times the factor that Feynman's whole solution gives for the ellipsoid that best fits its band."]}, "run_times": {"this_property": ["r²SCAN DFPT Γ-point phonons, permittivity and Born charges with their ground state (8 atoms, 75 k-points, 672-point k-mesh for the field's response in a reduced basis): 2.1 min on 16 vCPUs (AMD EPYC).", "r²SCAN single point with band energies, 3 runs (8 atoms, 75 k-points): from 7 s (bands at 10 k-points) to 94 s (bands at 169 k-points) on 4 vCPUs (Intel Xeon), summing to 1.9 min.", "Together these used 42 vCPU-minutes."]}}